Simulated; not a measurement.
{"formula": "GdMg2", "space_group": "Fd-3m", "property": "surface energy and work function", "of": {"face": "(1 1 0)", "termination": "half a plane of Mg, with GdMg at 1.52 Å beneath it as cut"}, "method": {"name": "r²SCAN on a slab", "program": "dft", "known_error": "In our r²SCAN tests on four faces of Fe and Ni, work functions were 0.25 to 1.0 eV too low, and Fe's mean surface energy matched measurement; other magnets' are untested."}, "notes": ["The slab was started in the crystal's magnetic order, and no other was tried at the face.", "The surface stress is rough: in our test on one face of a metal, it went from 0.8 to 1.9 N/m with the mesh and the thickness.", "The moments are sizes, for each element's outermost atoms, however deep those lie. Each is within a sphere whose radius is about 0.4 of its atom's shortest bond, so a change in that bond at the face changes the value by that alone.", "The cut leaves half of one plane on each side, and a face that ends in a whole plane can have very different values.", "The cut breaks 26.8 Gd–Mg (3.56 to 3.58 Å), 11.5 Mg–Mg (3.04 Å) and 3.8 Gd–Gd (3.73 Å) bonds per nm², for the two new faces together.", "The slab is bare and stoichiometric. A learned potential (PET-OMat, with Tb for Gd) chose its cut and starting positions, from which r²SCAN relaxed it. A reconstruction may have been missed, and no other thickness was tried.", "The remaining notes are on the crystal's structure and ground state.", "r²SCAN can choose the wrong magnetic order in a metal."], "caution": "The crystal's structure or ground state is in some doubt; see the notes after the results.", "structure": {"origin_choice": 2, "cell": {"a": 8.599}, "sites": [["Gd", "8a", 0.125, 0.125, 0.125], ["Mg", "16d", 0.5, 0.5, 0.5]], "relaxed_in": "r²SCAN", "starting_structure": "a measured one from the Crystallography Open Database", "slab": {"atoms": 48, "thickness_A": 12.1, "surface_cell": {"a": 10.52, "b": 10.55, "gamma": 70.6}}}, "values": {"surface_energy_J_per_m2": 0.99, "work_function_eV": 3.51, "tensile_surface_stress_averaged_over_directions_N_per_m": 0.3, "outer_atoms_move_out_from_slab_middle_A": {"Mg": -0.15}, "moment_within_spheres_of_topmost_atoms_μB": {"Gd": 7.63}, "their_moment_within_spheres_in_the_crystal_μB": {"Gd": 7.65}}, "ground_state": {"method": "r²SCAN", "program": "dft", "energy_above_hull_meV_per_atom": 0, "magnetic_order": "antiferromagnetic"}, "notes_on_the_results": {"notes": ["Another cut of this face gives 0.99 J/m², as the mean of its two sides.", "The remaining notes are on the crystal's structure and ground state.", "In its magnetic order, a distortion shifts atoms by up to 0.01 Å, which is averaged out in the structure that is given."]}, "run_times": {"this_property": ["The learned potential PET-OMat, first guess at the structure, which DFT may not use (12 atoms): 9 s on 4 vCPUs (Intel Xeon).", "The learned potential PET-OMat, screening and relaxations of candidate slabs, 4 runs (at most 96 atoms): from 37 s (1 face) to 2.0 min (7 faces) on 16 vCPUs (AMD EPYC), summing to 4.3 min.", "r²SCAN relaxation in a fixed cell, 6 runs (spin-polarised, cell with vacuum): from 64 s (24 atoms, 36 k-points, 5 steps) to 4.8 min (48 atoms, 24 k-points, 4 steps) on 16 vCPUs (AMD EPYC), summing to 17 min.", "r²SCAN single point, 10 runs (spin-polarised): from 40 s (12 atoms, 567 k-points) to 6.5 min (48 atoms, 54 k-points, cell with vacuum) on 16 vCPUs (AMD EPYC), summing to 27 min.", "Together these used 13 vCPU-hours.", "These runs were for 6 cuts of its faces together."]}}